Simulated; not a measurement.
{"formula": "FeCl2·2H2O", "space_group": "C2/m", "property": "surface energy and band edges", "of": {"face": "(0 0 1)", "termination": "Cl, with 2 H at 1.03 Å beneath it as cut"}, "method": {"name": "r²SCAN+U+rVV10 (U = 2.5 eV on Fe) on a slab", "program": "dft", "known_error": "Magnets with a gap are untested, and on ten faces of other crystals ionisation energies were on average 0.8 eV too low in r²SCAN and 0.4 eV off in HSE06, and up to 1.7 and 1.1 too low. No slab in those tests had a U."}, "notes": ["The slab was started in the crystal's magnetic order, and no other was tried at the face.", "Layers, chains or molecules can stay where the learned potential left them, with forces under the limit, so the outer atoms' moves are unsure.", "The moments are sizes, for each element's outermost atoms, however deep those lie. Each is within a sphere whose radius is about 0.4 of its atom's shortest bond, so a change in that bond at the face changes the value by that alone.", "The cut breaks 6.6 Fe–Cl (2.48 Å) bonds per nm², for the two new faces together.", "In the slab's middle, the orbitals that have a U started from the crystal's own filling. Near its faces they went on from a thinner slab's, which had started from that too. The free atoms were slightly shaken. The outer ions' other fillings weren't searched, and one may lie lower.", "The slab is bare and stoichiometric. A learned potential (PET-OMat) chose its cut and starting positions, from which r²SCAN+U+rVV10 relaxed it, with its middle held. A reconstruction may have been missed.", "The remaining notes are on the crystal's structure and ground state.", "In our tests on oxides, the gap in r²SCAN with a U missed measured ones by 0.5 eV on average, and was about as often too wide as too narrow.", "r²SCAN+U+rVV10 can choose the wrong magnetic order, or give one to a crystal that really has none."], "structure": {"cell": {"a": 7.184, "b": 8.418, "c": 3.634, "beta": 97.61}, "sites": [["Fe", "2a", 0, 0, 0], ["O", "4g", 0, 0.2437, 0], ["H", "8j", 0.0841, 0.3121, 0.1629], ["Cl", "4i", 0.2442, 0, 0.5521]], "relaxed_in": "r²SCAN+U+rVV10 (U = 2.5 eV on Fe)", "starting_structure": "a measured one from the Crystallography Open Database", "slab": {"atoms": 108, "thickness_A": 21.6, "surface_cell": {"a": 8.42, "b": 7.18, "gamma": 90.0}}}, "values": {"surface_energy_J_per_m2": 0.45, "ionisation_energy_eV": 6.9, "electron_affinity_eV": 3.53, "gap_at_face_eV": 3.37, "tensile_surface_stress_averaged_over_directions_N_per_m": 0.2, "outer_atoms_move_out_from_slab_middle_A": {"Cl": -0.04}, "moment_within_spheres_of_topmost_atoms_μB": {"Fe": 3.42}, "their_moment_within_spheres_in_the_crystal_μB": {"Fe": 3.44}}, "ground_state": {"method": "r²SCAN+U+rVV10", "program": "dft", "energy_above_hull_meV_per_atom": 0, "magnetic_order": "antiferromagnetic"}, "notes_on_the_results": {"notes": ["A calculation of the band edges in HSE06 failed."]}, "run_times": {"this_property": ["The learned potential PET-OMat, first guess at the structure, which DFT may not use (18 atoms): 12 s on 4 vCPUs (AMD EPYC).", "The learned potential PET-OMat, screening and relaxations of candidate slabs, 5 runs: from 1.8 min (at most 96 atoms, 1 face) to 11 min (at most 96 atoms, 11 faces) on 16 vCPUs (AMD EPYC), summing to 24 min.", "r²SCAN+U+rVV10 relaxation in a fixed cell, 9 runs (spin-polarised): from 23 s (18 atoms, 60 k-points, 5 steps) to 8.7 min (108 atoms, 6 k-points, cell with vacuum, 7 steps) on 16 vCPUs (AMD EPYC), summing to 24 min.", "r²SCAN+U+rVV10 single point, 12 runs (spin-polarised): from 7 s (18 atoms, 63 k-points) to 2.3 min (108 atoms, 9 k-points, cell with vacuum) on 16 vCPUs (AMD EPYC), summing to 8.4 min.", "r²SCAN+U+rVV10 single point with band energies, 5 runs (spin-polarised): from 7 s (18 atoms, 45 k-points, bands at 1 k-point) to 2.9 min (108 atoms, 9 k-points, bands at 20 k-points, cell with vacuum) on 16 vCPUs (AMD EPYC), summing to 7.2 min.", "HSE06 single point with band energies, 2 runs (18 atoms, 45 k-points, bands at 3 k-points, spin-polarised): 28 to 30 s each on 16 vCPUs (AMD EPYC).", "PBEsol+U single point, 2 runs (18 atoms, 12 k-points, spin-polarised): 6 s each on 4 vCPUs (AMD EPYC).", "PBEsol+U search for the lowest filling of the orbitals (18 atoms, 12 k-points, spin-polarised, light settings): 12 s on 4 vCPUs (AMD EPYC).", "HSE06 single point, with its SCF unconverged, 6 runs (spin-polarised, cell with vacuum): from 2.1 min (36 atoms, 8 k-points) to 18 min (72 atoms, 4 k-points) on 16 vCPUs (AMD EPYC), summing to 46 min.", "Together these used 30 vCPU-hours.", "These runs were for 3 cuts of its faces together."]}}